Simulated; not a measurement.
{"formula": "Lu2(CN2)3", "space_group": "R-3c", "property": "Bader charges", "method": {"name": "r²SCAN, with Bader's analysis of the density", "program": "our DFT code", "known_error": "In our tests on over 100 crystals, our DFT code's and VASP's mean charges of an element differed by 0.01 e in the median, and by about 0.3 e at most, in perchlorates, where our DFT code's match a calculation with all the electrons."}, "notes": ["A Bader charge is not an oxidation state: in a salt it's usually smaller, and in an alloy it also counts how the atoms share the space.", "Our own script averages the atoms' charges, and gives any maximum of the density on a bond between two like atoms of a non-metal or metalloid to those atoms.", "The remaining notes are on the crystal's structure and ground state.", "The gap in r²SCAN is typically 20 to 30% too narrow, by our tests."], "structure": {"cell": {"a": 6.269, "c": 29.46}, "sites": [["Lu", "12c", 0, 0, 0.1641], ["C", "18e", 0.2965, 0, 0.25], ["N", "36f", 0.0042, 0.4099, 0.9559]], "relaxed_in": "r²SCAN", "starting_structure": "a measured one from the Crystallography Open Database"}, "values": {"mean_charges_e": {"Lu": 2.21, "C": 1.83, "N": -1.65}, "mean_basin_volumes_Å3": {"Lu": 12.8, "C": 6.9, "N": 19.0}}, "ground_state": {"method": "r²SCAN", "program": "our DFT code", "energy_above_hull_meV_per_atom": 0, "magnetic_order": "none"}, "notes_on_the_results": {"notes": ["The basins leave out 4% of the cell, where the density is under 0.001 electrons per bohr³."]}, "run_times": {"this_property": ["Our DFT code, r²SCAN single point with Bader charges (22 atoms, 108 k-points): 23 s on 4 vCPUs (AMD EPYC)."]}}